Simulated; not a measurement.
{"formula": "CdBeTe2", "space_group": "P-4m2", "property": "refractive index and optical absorption", "method": {"name": "r²SCAN with spin–orbit coupling, by independent particles, with the shift that would give HSE06's gap without the coupling, and without excitons, local fields or phonons", "program": "dft", "known_error": "In our tests it missed 15 measured gaps of compounds of Tl, Pb or Bi by 0.4 eV on average, mostly too low, and eight refractive indices were 4% too high."}, "notes": ["Each transition is smeared by 0.1 eV, which limits how well an onset is placed.", "The onsets share the error of HSE06's gap. In our tests on 150 semiconductors to which it gave 1 to 4 eV, HSE06 missed the measured gap by 0.3 eV on average, and was up to about 1 eV too narrow in ionic ones.", "The remaining notes are on the crystal's structure and ground state.", "The gap in r²SCAN+rVV10 is typically 20 to 30% too narrow, by our tests.", "With spin–orbit coupling a gap in r²SCAN+rVV10 is usually too narrow, so it needn't be nearer the real one than the gap without."], "structure": {"cell": {"a": 4.233, "c": 6.265}, "sites": [["Cd", "1a", 0, 0, 0], ["Be", "1c", 0.5, 0.5, 0.5], ["Te", "2g", 0, 0.5, 0.2901]], "relaxed_in": "r²SCAN+rVV10", "starting_structure": "a calculated one from the Open Quantum Materials Database"}, "values": {"refractive_index_at_long_wavelengths": 2.68, "electronic_permittivity": 7.16, "refractive_index_at_589_nm": 2.94, "refractive_index_at_589_nm_by_polarisation": {"across c": 2.92, "along c": 2.98}, "birefringence_at_long_wavelengths": 0.072, "birefringence_at_589_nm": 0.056, "abbe_number": null, "onset_of_direct_absorption_at_1_per_μm_eV": 2.4, "onset_above_band_gap_eV": 0.32, "onset_of_direct_absorption_at_10_per_μm_eV": 3.16, "direct_absorption_at_589_nm_per_μm": 0, "efficiency_of_an_ideal_solar_cell_0.5_μm_thick_by_direct_absorption_percent": 12.9}, "ground_state": {"method": "r²SCAN+rVV10", "program": "dft", "energy_above_hull_meV_per_atom": 57, "magnetic_order": "none"}, "notes_on_the_results": {"notes": ["Every transition is moved up by 0.34 eV, which without the coupling would make the least direct gap 2.50 eV, as in HSE06. The coupling narrows r²SCAN's least direct gap by 0.27 eV, to 1.89 eV, which the shift makes 2.23 eV. It narrows r²SCAN's band gap by 0.27 eV, and the same change turns the 2.35 eV in HSE06 into 2.08 eV.", "Some polarisation reaches 1 per μm at 2.33 eV, and at 2.60 eV all of them do, a spread of 0.28 eV. By axis, it is first reached at 2.33 eV across c and 2.60 eV along c.", "Up to 9 eV, the mean ε₂, smoothed by 0.1 eV, has a peak of 15 at 5.2 eV.", "The mean index rises by 0.2562 from 656 to 486 nm, for an Abbe number of 7.6, which doesn't count, since the crystal absorbs at or near those wavelengths.", "Sunlight (AM1.5G) offers 12.9 mA/cm² above the band gap of 2.08 eV, of which a film 500 nm thick on a mirror, with no reflection at its front, absorbs 7.9 by direct transitions. With only the radiative loss of a perfect absorber with that gap, a film's efficiency would be 12.9%.", "Without the coupling, by the same functional and shift, absorption would reach 1 per μm at 2.56 eV, which is 0.21 eV above its band gap of 2.35 eV; the spread between polarisations would be 0.49 eV; the index at 589 nm would be 2.91; a film's efficiency would be 10.1%.", "The remaining notes are on the crystal's structure and ground state.", "Another structure of this formula, one built by analogy in space group I-42d, lies 39 meV per atom below the crystal."]}, "run_times": {"this_property": ["r²SCAN single point, 2 runs (4 atoms): 5 s (96 k-points) and 9 s (384 k-points) on 4 vCPUs (AMD EPYC).", "r²SCAN single point with band energies, 2 runs (4 atoms, 96 k-points): 7 s (bands at 22 k-points) and 12 s (bands at 78 k-points) on 4 vCPUs (AMD EPYC).", "HSE06 single point with band energies (4 atoms, 108 k-points, bands at 3 k-points): 12 s on 16 vCPUs (AMD EPYC).", "r²SCAN+SOC single point with band energies (4 atoms, 96 k-points, with a search for the band edges over many further k-points): 6 s on 16 vCPUs (AMD EPYC).", "r²SCAN+SOC single point with independent-particle optics (4 atoms, 108 k-points, 23,328-point k-mesh for the optics, 96 bands): 4.1 min on 16 vCPUs (AMD EPYC).", "r²SCAN single point with independent-particle optics (4 atoms, 108 k-points, 23,328-point k-mesh for the optics, 48 bands): 47 s on 16 vCPUs (AMD EPYC).", "r²SCAN single point with independent-particle optics (4 atoms, 150 k-points, 75-point k-mesh for the optics, 48 bands, k·p interpolation between the k-points): 17 s on 4 vCPUs (AMD EPYC).", "Together these used 86 vCPU-minutes."]}}